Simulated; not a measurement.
{"formula": "KFeMo2O8", "space_group": "P-3m1", "property": "magnetic ordering temperature, exchange couplings and magnons", "method": {"name": "r²SCAN+U (U = 2.5 eV on Fe and 2.7 eV on Mo) fit to collinear orders' energies, with a classical Monte Carlo", "program": "The DFT code and UppASD 6.0.2", "known_error": "On oxides and fluorides with a U it was mostly too low, and came within a quarter of the measured ordering temperature for 7 of 9 in our first test but only 1 of 11 in a second, where it gave 0.1 to 2 times the measured one, and it was far too high for a ferromagnetic iodide."}, "notes": ["These values belong to the calculated collinear order, which may well not be the real one, and another order would have others.", "The couplings are from the energies of collinear orders, with the relaxed crystal held. 6 runs were made, in cells of up to 24 atoms. The k-meshes have 24 to 36 points.", "They are fitted to E = −Σ J e·e over pairs of unit vectors, so a positive J favours parallel spins. There are 3 couplings, out to 9.1 Å, which take in those of longer bonds. They have as many terms as there are energies, so nothing tests the fit.", "The model leaves out anisotropy, which can hold a collinear order against a small gain.", "The Curie–Weiss temperature is much rougher than an ordering temperature, and can have the wrong sign where couplings compete.", "A coupling's neighbours are the number of such pairs that an atom of its first site has, on average.", "With the same couplings, quantum spins S would have mean-field and Curie–Weiss temperatures (S + 1)/S times as large as these classical ones.", "With a U the couplings and magnons may still be too strong. Classical spins order too low, which can hide that in the temperature.", "The remaining notes are on the crystal's structure and ground state.", "In our tests on oxides, the gap in r²SCAN with a U missed measured ones by 0.5 eV on average, and was about as often too wide as too narrow.", "r²SCAN+U can choose the wrong magnetic order, or give one to a crystal that really has none."], "caution": "Some of these results are doubtful; see the notes after them.", "values": {"neel_temperature_K": null, "mean_field_temperature_K": null, "curie_weiss_temperature_K": -3.1, "model_keeps_the_order": false, "magnon_bandwidth_meV": null, "mean_spins_with_what_they_induce_μB": {"Fe": 5.0}, "chief_couplings": [{"pair": "Fe–Fe", "distance_Å": 5.69, "neighbours": 6, "spins": "67% opposed", "J_meV": -0.12}, {"pair": "Fe–Fe", "distance_Å": 7.06, "neighbours": 2, "spins": "opposed", "J_meV": -0.01}, {"pair": "Fe–Fe", "distance_Å": 9.07, "neighbours": 12, "spins": "33% opposed", "J_meV": 0.0}]}, "structure": {"cell": {"a": 5.693, "c": 7.061}, "sites": [["K", "1a", 0, 0, 0], ["Fe", "1b", 0, 0, 0.5], ["Mo", "2d", "1/3", "2/3", 0.252], ["O", "2d", "1/3", "2/3", 0.0081], ["O", "6i", 0.162, 0.838, 0.331]], "relaxed_in": "r²SCAN+U (U = 2.5 eV on Fe and 2.7 eV on Mo)", "starting_structure": "a calculated one from the Materials Project"}, "ground_state": {"method": "r²SCAN+U", "program": "dft", "energy_above_hull_meV_per_atom": 0, "magnetic_order": "antiferromagnetic"}, "notes_on_the_results": {"notes": ["All of one atom's couplings add up to: Fe +0.24 meV. In such a sum each counts as positive where it favours this order. In the model, parallel spins lie 0.52 meV per spin above this order, with the structure held.", "Cooled in UppASD, the model ends in a spiral or canted state, 0.07 meV per spin below this order. That gain is 36.2% of the cooled state's energy. In that state the Fe–Fe pairs at 5.69 Å that are parallel in this order have a mean cosine of −0.50, and the Fe–Fe pairs at 5.69 Å that are opposed in this order have a mean cosine of −0.50.", "In a classical Monte Carlo (UppASD) the cooled state orders at 0.58 K, against 1.5 K in mean field. Since that state isn't the collinear order that was calculated, neither of its temperatures is given as a value. In one direction its order has next to no stiffness, since its layers or chains are hardly coupled or since couplings cancel, and a lone layer or chain of such spins never quite orders. So the Monte Carlo's figure is only an estimate: the temperature at which the order spreads across the finite sample that was simulated, or across one of its layers. Whether and where the real crystal orders would depend on its anisotropy and on quantum fluctuations, which are left out."]}, "run_times": {"this_property": ["r²SCAN+U single point, 6 runs (24 atoms, spin-polarised): from 17 s (36 k-points) to 35 s (24 k-points) on 4 vCPUs (AMD EPYC), summing to 2.8 min.", "UppASD, classical Heisenberg Monte Carlo temperature scan with the model's ground state (2 spins and 20 couplings per cell, supercells of some thousands of spins): 21 s on 16 vCPUs (Intel Xeon).", "Together these used 17 vCPU-minutes."]}}